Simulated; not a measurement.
{"material": "amorphous SiO₂/largely crystalline HfO₂ with an oxide layer of 75% Po and 25% In", "family": "dipole layers between amorphous silica and largely crystalline hafnia", "design": {"dopant": "Po", "codopant": "In", "share": 25}, "added_cations_1e14_per_cm2": {"In": 1.81, "Po": 5.44}, "method": "Learned potentials made this structure. NEP89 quenched the two films, and PET-MAD relaxed them, and then, with every mass set to 25 u, melted the middle of the stack at 5000 K, held it at 3200 K for 4.5 ps, cooled it to 1400 K in 9 ps and then to 100 K, and relaxed it. r²SCAN at 500 eV (PAW, Γ point, dipole correction) then relaxed it for up to 12 steps, towards 0.12 eV/Å. Atoms tagged 0 stayed where the potentials put them, and those tagged 2 moved as one body. The undoped stacks' and crystalline oxides' values were calculated beforehand in the DFT code, with the same PAW files. A threshold shift is the vacuum step of a blank, which is the same stack with a layer of HfO₂, less this stack's.", "check_against_measurements": "This method missed its check: for six elements, differences between mean shifts were 0.32 V off, where 0.25 was allowed and predicting no change gives 0.44. That supports a large change's direction, and not its size. The other quantities are unchecked. No measured shift was compared for In. No measured shift was compared for Po.", "limits": "There is no silicon channel, gate metal or fixed charge, and the layer was put at the interface by hand. The potentials have no explicit long-range electrostatics. PET-MAD's energies favour large dipoles more than r²SCAN's do, so it probably exaggerates differences between layers. The slab's free faces can set its gap. The melt's height is fixed by an assumed volume for each oxide, which the added thickness mostly repeats.", "note": "This is one small glass. Its step scatters from glass to glass by 0.6 to 1.2 V, depending on the layer, so only the mean of many is a prediction. A state's shares are as the DFT code divides it among the atoms, and another division would give other shares.", "zero_of_the_shifts": "The blank only adds HfO₂ to HfO₂, which should shift nothing, yet its vacuum step lies 0.26 ± 0.05 V from that of the stack with no layer, for an unknown cause. So the zero of these shifts is unsure by about that much, and those from the blank were mostly more negative than the measured ones.", "threshold_shift_of_all_cells_V": {"mean": -0.716, "standard_error": 0.068, "cells": 125, "mean_from_the_stack_with_no_layer": -0.455}, "r2SCAN": {"vacuum_step_hafnia_less_silica_eV": -0.749, "slab_gap_eV": 3.177, "highest_filled_state_shares": {"O": 0.94, "Si": 0.0, "Hf": 0.05, "Po": 0.0, "In": 0.0}, "lowest_empty_state_shares": {"O": 0.48, "Si": 0.02, "Hf": 0.04, "Po": 0.45, "In": 0.02}, "threshold_shift_V": -1.073, "largest_force_left_eV_per_angstrom": 0.115, "dopants": {"In": {"effective_coordination_number": 4.79, "oxygen_bond_angstrom": 2.098, "share_of_its_oxygens_on_Si": 0.2, "share_of_its_oxygens_on_Hf": 0.5}, "Po": {"effective_coordination_number": 4.04, "oxygen_bond_angstrom": 2.112, "share_of_its_oxygens_on_Si": 0.3, "share_of_its_oxygens_on_Hf": 0.5}}, "Si_O_Si_bridges": 42, "oxygens_on_one_Si": 12, "O_O_bonds": 0}, "structure_from_the_learned_potentials": {"cell_angstrom": [10.5, 10.5, 29.0], "elements": "O O Si O O O O O O Si Si Si Si O O Si O Si O O O Si Si O O Si O O Si O O O O Si O Si Si O O Si O O O O O O O O Si O O O Si O O O O Si Si Si Si O Si Si O O O O O Si O O Hf O O Hf O Hf Hf O O O Hf Hf O O Hf O Hf O Hf O O O Hf O Hf O O O O O Hf O O O O O O O O O O O O O O O O Hf O O Hf Hf O O O Hf O O Hf Hf O O O Hf O O Hf Hf O Hf Hf Hf O O Po O O O O Po O Po Po O O O O In O Po O Po In O O", "tags": "11001001010010001110111011101010100111100110100101100101011000010011101021212121212121112222221211111221222211121111211111121122221122221221212211111111111111111111111", "positions_angstrom": [[9.06, 9.772, 14.65], [4.594, 8.462, 9.754], [0.344, 5.976, 6.028], [9.718, 9.804, 5.217], [3.618, 4.852, 10.02], [4.152, 6.838, 7.715], [7.251, 0.693, 5.101], [8.541, 4.105, 11.056], [0.529, 8.757, 7.336], [7.118, 0.023, 11.134], [0.458, 9.596, 8.708], [3.5, 6.407, 6.288], [6.564, 6.631, 12.787], [6.832, 5.11, 6.578], [0.654, 3.058, 7.76], [5.507, 4.121, 6.447], [7.002, 10.381, 9.547], [9.804, 9.038, 11.396], [7.956, 5.668, 8.959], [6.113, 8.684, 7.721], [1.767, 2.396, 10.008], [4.787, 3.849, 9.527], [7.49, 5.169, 10.414], [4.323, 5.068, 5.832], [0.647, 9.963, 11.765], [2.103, 9.651, 11.104], [7.207, 7.616, 13.94], [5.189, 3.599, 7.955], [0.536, 2.088, 9.052], [5.562, 2.706, 5.575], [7.498, 6.406, 11.465], [8.28, 10.356, 7.305], [6.284, 8.822, 19.175], [6.818, 10.139, 7.988], [4.544, 0.043, 5.185], [3.05, 2.019, 10.932], [6.511, 8.06, 15.411], [5.73, 9.866, 11.722], [9.796, 9.053, 9.733], [5.759, 1.071, 5.738], [3.595, 9.379, 7.336], [5.226, 7.313, 12.164], [6.119, 4.374, 10.298], [9.48, 6.137, 6.958], [2.936, 2.746, 12.366], [8.721, 3.647, 7.309], [3.735, 7.748, 5.326], [1.815, 9.212, 9.573], [0.486, 8.895, 5.702], [9.651, 2.077, 9.91], [1.005, 4.91, 11.885], [1.92, 6.02, 6.506], [4.563, 8.34, 8.14], [7.481, 1.602, 11.44], [1.916, 9.595, 5.257], [6.512, 9.678, 15.65], [0.292, 7.362, 5.132], [4.707, 8.622, 11.358], [8.534, 4.414, 16.898], [8.717, 0.44, 5.833], [3.476, 9.358, 5.707], [0.119, 4.393, 5.55], [10.071, 3.192, 6.544], [8.827, 2.498, 11.235], [9.642, 1.796, 5.832], [0.574, 0.648, 8.332], [3.133, 8.625, 11.867], [4.413, 2.373, 10.124], [6.355, 5.133, 13.388], [8.234, 5.179, 7.446], [8.385, 9.742, 11.758], [5.866, 0.78, 7.334], [6.581, 5.94, 22.372], [6.749, 5.798, 20.29], [4.832, 7.054, 22.081], [1.368, 4.588, 16.321], [6.58, 4.567, 23.844], [4.692, 4.276, 19.6], [1.334, 3.276, 23.472], [8.05, 5.344, 18.196], [3.083, 4.568, 23.843], [6.653, 0.524, 20.279], [8.332, 8.527, 23.468], [8.166, 9.812, 19.701], [1.335, 9.782, 21.885], [10.467, 1.115, 16.044], [8.206, 4.101, 19.884], [3.043, 3.237, 19.962], [3.081, 5.94, 22.37], [3.082, 9.817, 23.844], [10.082, 0.694, 22.368], [10.082, 4.57, 23.845], [3.082, 2.126, 23.899], [6.582, 7.376, 23.897], [1.613, 9.698, 19.829], [1.334, 4.531, 21.888], [1.358, 4.21, 19.768], [10.037, 2.973, 19.936], [9.728, 2.589, 12.589], [5.065, 7.369, 15.296], [0.971, 6.075, 14.667], [8.33, 4.532, 21.889], [8.332, 3.276, 23.472], [10.049, 5.608, 20.134], [10.082, 2.128, 23.896], [3.081, 7.376, 23.894], [4.832, 1.805, 22.082], [10.082, 7.379, 23.896], [7.248, 7.343, 16.65], [2.769, 8.218, 16.727], [8.637, 0.201, 17.843], [8.33, 9.781, 21.884], [0.229, 3.572, 14.778], [10.044, 0.223, 20.109], [2.526, 3.061, 15.521], [3.083, 0.512, 20.328], [8.332, 7.056, 22.08], [2.998, 5.776, 20.186], [4.384, 3.571, 17.677], [10.261, 1.698, 18.337], [4.887, 6.158, 18.415], [10.276, 8.099, 16.732], [10.078, 6.784, 18.348], [6.582, 0.691, 22.371], [3.048, 5.783, 16.322], [4.764, 0.639, 17.872], [10.081, 9.82, 23.838], [1.333, 8.527, 23.468], [4.832, 9.778, 21.887], [1.334, 1.808, 22.081], [6.714, 6.983, 18.623], [4.079, 1.961, 16.6], [4.833, 4.529, 21.886], [6.583, 2.126, 23.898], [6.583, 9.818, 23.843], [4.833, 8.524, 23.47], [1.398, 5.615, 18.182], [8.332, 1.807, 22.08], [3.082, 0.691, 22.372], [3.002, 6.962, 18.38], [1.332, 7.056, 22.079], [4.836, 10.238, 19.596], [10.081, 5.942, 22.372], [4.833, 3.275, 23.47], [1.085, 3.156, 17.858], [3.042, 0.445, 11.164], [5.459, 4.654, 15.218], [9.967, 7.72, 12.301], [1.048, 7.932, 19.092], [6.459, 3.278, 19.753], [1.097, 8.887, 14.506], [10.042, 4.669, 13.148], [1.285, 0.298, 18.216], [1.356, 1.713, 14.479], [9.911, 7.797, 14.614], [3.443, 8.703, 19.361], [8.631, 7.909, 19.205], [7.585, 4.36, 15.629], [8.72, 2.986, 17.643], [1.285, 9.667, 16.479], [9.9, 5.277, 16.678], [2.969, 7.221, 14.811], [3.724, 5.346, 13.831], [8.113, 0.536, 15.82], [3.071, 4.798, 11.988], [5.344, 2.59, 15.164], [2.699, 0.582, 15.645]]}, "structure_after_r2SCAN": {"cell_angstrom": [10.5, 10.5, 29.0], "elements": "O O Si O O O O O O Si Si Si Si O O Si O Si O O O Si Si O O Si O O Si O O O O Si O Si Si O O Si O O O O O O O O Si O O O Si O O O O Si Si Si Si O Si Si O O O O O Si O O Hf O O Hf O Hf Hf O O O Hf Hf O O Hf O Hf O Hf O O O Hf O Hf O O O O O Hf O O O O O O O O O O O O O O O O Hf O O Hf Hf O O O Hf O O Hf Hf O O O Hf O O Hf Hf O Hf Hf Hf O O Po O O O O Po O Po Po O O O O In O Po O Po In O O", "tags": "11001001010010001110111011101010100111100110100101100101011000010011101021212121212121112222221211111221222211121111211111121122221122221221212211111111111111111111111", "positions_angstrom": [[9.139, 9.943, 14.487], [4.561, 8.536, 9.74], [0.344, 5.976, 6.028], [9.718, 9.804, 5.217], [3.572, 4.87, 9.931], [4.152, 6.838, 7.715], [7.251, 0.693, 5.101], [8.506, 4.161, 10.993], [0.529, 8.757, 7.336], [7.099, 0.087, 11.119], [0.458, 9.596, 8.708], [3.5, 6.407, 6.288], [6.589, 6.758, 12.672], [6.832, 5.11, 6.578], [0.654, 3.058, 7.76], [5.507, 4.121, 6.447], [6.987, 10.416, 9.539], [9.768, 9.08, 11.338], [7.929, 5.705, 8.924], [6.113, 8.684, 7.721], [1.754, 2.416, 10.0], [4.77, 3.879, 9.505], [7.455, 5.227, 10.372], [4.323, 5.068, 5.832], [0.592, 10.035, 11.711], [2.067, 9.71, 11.105], [7.257, 7.783, 13.761], [5.189, 3.599, 7.955], [0.528, 2.091, 9.045], [5.562, 2.706, 5.575], [7.514, 6.513, 11.353], [8.28, 10.356, 7.305], [6.329, 9.071, 18.941], [6.818, 10.139, 7.988], [4.544, 0.043, 5.185], [3.042, 2.074, 10.919], [6.55, 8.288, 15.202], [5.69, 9.974, 11.711], [9.764, 9.07, 9.688], [5.759, 1.071, 5.738], [3.595, 9.379, 7.336], [5.226, 7.404, 12.078], [6.07, 4.454, 10.293], [9.48, 6.137, 6.958], [2.924, 2.839, 12.334], [8.721, 3.647, 7.309], [3.735, 7.748, 5.326], [1.804, 9.223, 9.588], [0.486, 8.895, 5.702], [9.642, 2.102, 9.897], [1.0, 4.978, 11.729], [1.92, 6.02, 6.506], [4.563, 8.34, 8.14], [7.486, 1.656, 11.43], [1.916, 9.595, 5.257], [6.584, 9.909, 15.406], [0.292, 7.362, 5.132], [4.685, 8.725, 11.331], [8.58, 4.647, 16.695], [8.717, 0.44, 5.833], [3.476, 9.358, 5.707], [0.119, 4.393, 5.55], [10.071, 3.192, 6.544], [8.822, 2.567, 11.21], [9.642, 1.796, 5.832], [0.574, 0.648, 8.332], [3.116, 8.696, 11.868], [4.415, 2.409, 10.129], [6.374, 5.276, 13.271], [8.234, 5.179, 7.446], [8.349, 9.765, 11.717], [5.866, 0.78, 7.334], [6.622, 6.203, 22.135], [6.768, 6.038, 20.05], [4.873, 7.316, 21.844], [1.418, 4.811, 16.125], [6.621, 4.83, 23.607], [4.772, 4.547, 19.37], [1.374, 3.539, 23.235], [8.09, 5.565, 17.986], [3.124, 4.83, 23.606], [6.699, 0.776, 20.036], [8.373, 8.789, 23.231], [8.203, 10.054, 19.485], [1.376, 10.044, 21.648], [10.53, 1.319, 15.824], [8.256, 4.335, 19.678], [3.118, 3.51, 19.692], [3.122, 6.203, 22.132], [3.122, 10.08, 23.607], [10.123, 0.956, 22.131], [10.123, 4.832, 23.608], [3.123, 2.389, 23.662], [6.623, 7.639, 23.66], [1.663, 9.953, 19.607], [1.374, 4.794, 21.651], [1.413, 4.452, 19.554], [10.084, 3.222, 19.712], [9.73, 2.721, 12.549], [5.093, 7.631, 15.075], [0.989, 6.246, 14.447], [8.371, 4.794, 21.652], [8.373, 3.539, 23.234], [10.088, 5.856, 19.914], [10.123, 2.391, 23.659], [3.122, 7.639, 23.657], [4.873, 2.068, 21.844], [10.123, 7.642, 23.659], [7.301, 7.57, 16.431], [2.824, 8.448, 16.508], [8.68, 0.421, 17.603], [8.371, 10.044, 21.647], [0.272, 3.766, 14.621], [10.083, 0.489, 19.865], [2.567, 3.277, 15.336], [3.127, 0.771, 20.081], [8.372, 7.319, 21.843], [3.053, 6.033, 19.954], [4.513, 3.814, 17.4], [10.306, 1.931, 18.121], [4.94, 6.413, 18.163], [10.356, 8.334, 16.563], [10.135, 7.026, 18.17], [6.622, 0.953, 22.134], [3.095, 6.002, 16.144], [4.825, 0.856, 17.632], [10.122, 10.082, 23.6], [1.374, 8.789, 23.231], [4.872, 10.041, 21.65], [1.374, 2.071, 21.844], [6.767, 7.236, 18.401], [4.13, 2.173, 16.38], [4.874, 4.792, 21.649], [6.624, 2.389, 23.66], [6.624, 10.08, 23.606], [4.873, 8.787, 23.233], [1.436, 5.853, 17.971], [8.373, 2.07, 21.843], [3.122, 0.954, 22.135], [3.047, 7.212, 18.186], [1.372, 7.319, 21.842], [4.884, 10.485, 19.38], [10.122, 6.204, 22.135], [4.874, 3.538, 23.233], [1.136, 3.385, 17.649], [3.004, 0.504, 11.192], [5.471, 4.832, 15.095], [9.978, 7.756, 12.216], [1.102, 8.166, 18.908], [6.512, 3.521, 19.522], [1.161, 9.034, 14.308], [10.067, 4.821, 13.014], [1.34, 0.538, 17.984], [1.402, 1.919, 14.298], [9.977, 7.967, 14.496], [3.488, 8.957, 19.135], [8.67, 8.15, 18.985], [7.592, 4.587, 15.459], [8.786, 3.196, 17.384], [1.353, 9.902, 16.261], [9.936, 5.519, 16.457], [3.028, 7.419, 14.637], [3.747, 5.495, 13.703], [8.186, 0.731, 15.609], [3.06, 4.899, 11.906], [5.388, 2.794, 14.941], [2.768, 0.788, 15.388]]}, "run_times": ["melt and quench of 2 cells with the learned potential PET-MAD, 64 runs (167 atoms): 2,156 to 4,934 s each on 4 vCPUs (AMD EPYC, Intel Xeon).", "r²SCAN relaxation, 125 runs (167 atoms): 555 to 2,486 s each on 16 vCPUs (AMD EPYC, Intel Xeon).", "HSE06 single point, 4 runs (167 atoms): 668 to 1,699 s each on 16 vCPUs (AMD EPYC, Intel Xeon)."]}